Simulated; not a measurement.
{"formula": "Ba7Ca2Mn3Cr2O20", "space_group": "C2/m", "property": "surface energy and band edges", "of": {"face": "(2 0 -1)", "terminations": ["BaO2, with O at 0.24 Å beneath it as cut", "Ca, with Ba at 0.38 Å beneath it as cut"]}, "method": {"name": "r²SCAN+U (U = 1.7 eV on Mn and 1 eV on Cr) on a slab", "program": "dft"}, "notes": ["The slab's two sides differ, so its energy and stress are their means, and any pair of numbers is in the order of the terminations.", "With a U, the d or f electrons at a face may have several states, and no other was sought.", "The slab is bare and stoichiometric. A learned potential (PET-OMat) chose its cut.", "The remaining notes are on the crystal's structure and ground state.", "In our tests on oxides, the gap in r²SCAN with a U missed measured ones by 0.5 eV on average, and was about as often too wide as too narrow.", "r²SCAN+U can choose the wrong magnetic order, or give one to a crystal that really has none.", "With a U, an order of the d orbitals can distort a crystal far more than it really does."], "caution": "Some of these results are doubtful; see the notes after them.", "structure": {"cell": {"a": 10.091, "b": 5.83, "c": 17.488, "beta": 101.14}, "sites": [["Ba", "2a", 0, 0, 0], ["Ba", "4i", 0.1456, 0, 0.437], ["Ba", "4i", 0.2271, 0, 0.6801], ["Ba", "4i", 0.388, 0, 0.1652], ["Ca", "4i", 0.0739, 0, 0.2235], ["Mn", "2d", 0, 0.5, 0.5], ["Mn", "4i", 0.4508, 0, 0.3529], ["Cr", "4i", 0.303, 0, 0.909], ["O", "4i", 0.1317, 0, 0.8743], ["O", "4i", 0.278, 0, 0.293], ["O", "4i", 0.3289, 0, 0.0059], ["O", "4i", 0.3769, 0, 0.5698], ["O", "8j", 0.0072, 0.2708, 0.293], ["O", "8j", 0.0966, 0.2804, 0.5698], ["O", "8j", 0.1289, 0.2649, 0.1271]], "relaxed_in": "r²SCAN+U (U = 1.7 eV on Mn and 1 eV on Cr)", "starting_structure": "a calculated one from the Materials Project", "slab": {"atoms": 204, "thickness_A": 30.1, "surface_cell": {"a": 5.83, "b": 17.48, "gamma": 99.6}}}, "values": {"mean_surface_energy_J_per_m2": null, "ionisation_energy_eV": null, "electron_affinity_eV": null}, "ground_state": {"method": "r²SCAN+U", "program": "dft", "energy_above_hull_meV_per_atom": 0, "magnetic_order": "antiferromagnetic"}, "notes_on_the_results": {"notes": ["Those differ slightly, which adds to the error of any difference between the runs, and can by itself fail a check.", "As cut, the slab has an electric field inside, from a polar cut or from charge that passes between its sides, and it wasn't relaxed. Another termination of this face needn't have one. Such a field tilts a slab's levels, and makes its energy depend on its thickness. So its figures are unreliable, and none is given as a value.", "The cut breaks 21.9 Ba–O (2.67 to 3.30 Å) and 6.0 Ca–O (2.18 to 2.43 Å) bonds per nm², besides 2.0 Ba–O (3.40 Å) contacts, for the two new faces together.", "The remaining notes are on the crystal's structure and ground state.", "The crystal's relaxation began in space group R-3m with 34 atoms in the primitive cell, and didn't keep that symmetry."], "on_the_method": {"known_error": "None applies, since it gives no value."}}, "run_times": {"this_property": ["The learned potential PET-OMat, first guess at the structure, which DFT may not use (68 atoms): 13 s on 4 vCPUs (AMD EPYC).", "The learned potential PET-OMat, screening and relaxations of candidate slabs, 6 runs: from 8 s (at most 96 atoms) to 5.3 min (at most 200 atoms, 4 faces) on 16 vCPUs, summing to 16 min.", "r²SCAN+U relaxation in a fixed cell, 7 runs (spin-polarised): from 14 min (68 atoms, 12 k-points, cell with vacuum, 8 steps) to 34 min (136 atoms, 8 k-points, cell with vacuum, 9 steps) on 16 vCPUs (Intel Xeon), summing to 2.5 h.", "r²SCAN+U relaxation in a fixed cell (204 atoms, 8 k-points, spin-polarised, cell with vacuum, 15 steps): 42 min on 32 vCPUs (Intel Xeon).", "r²SCAN+U single point, 12 runs (spin-polarised): from 78 s (68 atoms, 6 k-points, cell with vacuum) to 70 min (204 atoms, 10 k-points, cell with vacuum) on 16 vCPUs, summing to 2.8 h.", "r²SCAN+U single point, 4 runs (204 atoms, spin-polarised, cell with vacuum): from 35 min (10 k-points) to 95 min (40 k-points) on 32 vCPUs, summing to 4.4 h.", "r²SCAN+U single point with band energies, 4 runs (spin-polarised): from 39 s (68 atoms, 10 k-points, bands at 1 k-point) to 22 min (204 atoms, 10 k-points, bands at 14 k-points, cell with vacuum) on 16 vCPUs, summing to 41 min.", "HSE06 single point with band energies (68 atoms, 6 k-points, bands at 1 k-point, spin-polarised): 97 s on 32 vCPUs (AMD EPYC).", "HSE06 single point, with its SCF unconverged (68 atoms, 6 k-points, spin-polarised, cell with vacuum): 16 min on 32 vCPUs (Intel Xeon).", "HSE06 single point (68 atoms, 6 k-points, spin-polarised, cell with vacuum): 81 min on 32 vCPUs (Intel Xeon).", "r²SCAN+U single point, with its SCF unconverged, 2 runs (204 atoms, 10 k-points, spin-polarised, cell with vacuum): 3.7 to 6.1 h each on 32 vCPUs (Intel Xeon).", "r²SCAN+U single point, out of memory, 3 runs (204 atoms, spin-polarised, cell with vacuum): from 28 s (30 k-points) to 47 s (10 k-points) on 32 vCPUs (Intel Xeon), summing to 1.9 min.", "r²SCAN+U single point, 2 runs (204 atoms, 10 k-points, spin-polarised, cell with vacuum): 96 min to 3.3 h each on 32 vCPUs (Intel Xeon).", "Together these used 786 vCPU-hours.", "These runs were for 5 cuts of its faces together."]}}